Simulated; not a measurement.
{"formula": "Ag2S", "space_group": "P4/nmm", "property": "spin–orbit splittings at the band edges", "method": {"name": "r²SCAN with spin–orbit coupling", "program": "dft", "known_error": "In our tests on 11 semiconductors with no atom heavier than tellurium, r²SCAN's split-off energies were typically 5% under the measured ones (in Carrier and Wei, arXiv:cond-mat/0403409), while its gaps are usually too narrow, and its spin splittings have had only one test against measurement (Sakano et al., arXiv:1205.3005)."}, "notes": ["The bands, and so the gap, were made self-consistent with spin–orbit coupling, with no atom moved.", "The crystal has an inversion, which with time reversal keeps every level twofold, so no band's spins are split.", "The remaining notes are on the crystal's structure and ground state.", "r²SCAN+rVV10 puts Cu's and Ag's filled d levels too high, so such a compound's gap is typically 0.6 to 1.1 eV too narrow, and can close."], "structure": {"origin_choice": 2, "cell": {"a": 5.768, "c": 3.883}, "sites": [["Ag", "4d", 0, 0, 0], ["S", "2c", 0.25, 0.25, 0.3456]], "relaxed_in": "r²SCAN+rVV10", "starting_structure": "a calculated one from the Alexandria database"}, "values": {"r²SCAN_gap_without_the_coupling_eV": 0.42, "r²SCAN_gap_with_the_coupling_eV": 0.35, "valence_top_at": "Z", "conduction_bottom_at": "Γ", "valence_spin_splitting_meV": 0, "valence_spin_splitting_coefficient_α_eV_Å": 0, "conduction_spin_splitting_meV": 0, "conduction_spin_splitting_coefficient_α_eV_Å": 0}, "measured": ["Measured on Ag2S (P21/c): band gap 1.1 eV.", "Measured on Ag2S (P21/c): band gap 1.0 eV (diffuse reflectance spectroscopy)."], "ground_state": {"method": "r²SCAN+rVV10", "program": "dft", "energy_above_hull_meV_per_atom": 34, "magnetic_order": "none"}, "notes_on_the_results": {"notes": ["Without the coupling, neither edge is a threefold level that lies clear of the other bands, so no split-off energy is given.", "The remaining notes are on the crystal's structure and ground state.", "The crystal's relaxation began in space group P2_1/m with 6 atoms in the primitive cell, and ended within 0.03 Å of the higher symmetry of space group P4/nmm.", "The crystal lies 34 meV per atom above another structure of this formula, one from the Materials Project in space group Cmcm."]}, "run_times": {"this_property": ["r²SCAN single point, 2 runs (6 atoms): 6 s (72 k-points) and 18 s (300 k-points) on 4 vCPUs (Intel Xeon).", "r²SCAN single point with band energies (6 atoms, 160 k-points, bands at 272 k-points): 6 s on 16 vCPUs (Intel Xeon).", "r²SCAN single point with band energies, 2 runs (6 atoms, 160 k-points, bands at 10 k-points): 7 to 9 s each on 4 vCPUs (AMD EPYC).", "r²SCAN+SOC single point with band energies (6 atoms, 120 k-points, with a search for the band edges over many further k-points): 8 s on 16 vCPUs (Intel Xeon).", "Together these used 6.4 vCPU-minutes."]}}